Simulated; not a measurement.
{"series": "Responses to fields and strains: AlN with 8 Zn on cation sites and 8 Si on cation sites, in a cell of 48 formula units, as a film", "what_changes": "the strain", "about": "These values are gathered from the members' own records, and the series may have further members that aren't given here. A pair of members is compared in the methods that have both. The methods disagree on it if two put it in opposite orders, each by more than any stated margin, and it's otherwise too close to tell if one is within that margin. Signs are counted likewise. A percentage is null where the mean size is within the margin. Agreement between methods doesn't show that they're right.", "quantities": [{"quantity": "the wurtzite phase's static permittivity along c", "methods_and_checks": ["DFT, for one domain at 0 K, from structures that the learned potential PET-MAD proposed. Each functional has its own relaxations. Against measurements, the static permittivity of stress-free cells in r²SCAN+rVV10 had errors of −35 to +15% (9 values) in AlN and its alloys."], "members": [{"member": "-3%", "r²SCAN+rVV10": 9.26, "r²SCAN": 9.32, "PBEsol": 9.88, "LDA": 9.6}, {"member": "-2%", "r²SCAN+rVV10": 9.39, "r²SCAN": 9.44, "PBEsol": 10.02, "LDA": 9.73}, {"member": "-1%", "r²SCAN+rVV10": 9.53, "r²SCAN": 9.58, "PBEsol": 10.18, "LDA": 9.88}, {"member": "0%", "r²SCAN+rVV10": 9.68, "r²SCAN": 9.73, "PBEsol": 10.36, "LDA": 10.05}, {"member": "1%", "r²SCAN+rVV10": 9.84, "r²SCAN": 9.88, "PBEsol": 10.55, "LDA": 10.24}, {"member": "2%", "r²SCAN+rVV10": 10.01, "r²SCAN": 10.05, "PBEsol": 10.77, "LDA": 10.45}, {"member": "3%", "r²SCAN+rVV10": 10.2, "r²SCAN": 10.23, "PBEsol": 11.01, "LDA": 10.68}], "agreement": {"margin": 0.05, "all methods": {"on_each_member's_sign": {"agree": 7, "disagree": 0}, "on_each_pair's_order": {"agree": 21, "disagree": 0}}, "r²SCAN against r²SCAN+rVV10": {"on_each_member's_sign": {"agree": 7, "disagree": 0}, "on_each_pair's_order": {"agree": 21, "disagree": 0}, "mean_difference": 0.0457, "mean_absolute_difference_as_percent_of_the_mean_size": 0.5, "mean_absolute_difference_in_changes_between_members_as_percent_of_their_mean_size": 2.7}, "PBEsol against r²SCAN+rVV10": {"on_each_member's_sign": {"agree": 7, "disagree": 0}, "on_each_pair's_order": {"agree": 21, "disagree": 0}, "mean_difference": 0.694, "mean_absolute_difference_as_percent_of_the_mean_size": 7.2, "mean_absolute_difference_in_changes_between_members_as_percent_of_their_mean_size": 20.4}, "LDA against r²SCAN+rVV10": {"on_each_member's_sign": {"agree": 7, "disagree": 0}, "on_each_pair's_order": {"agree": 21, "disagree": 0}, "mean_difference": 0.389, "mean_absolute_difference_as_percent_of_the_mean_size": 4.0, "mean_absolute_difference_in_changes_between_members_as_percent_of_their_mean_size": 15.3}}}, {"quantity": "the wurtzite phase's e33, in C/m²", "methods_and_checks": ["DFT, for one domain at 0 K, from structures that the learned potential PET-MAD proposed. Each functional has its own relaxations. Against measurements, the constants e of stress-free cells in r²SCAN+rVV10 had errors of −13 to +24% (14 values) in AlN and its alloys."], "members": [{"member": "-3%", "r²SCAN+rVV10": 0.75, "r²SCAN": 0.7, "PBEsol": 0.8, "LDA": 0.87}, {"member": "-2%", "r²SCAN+rVV10": 0.89, "r²SCAN": 0.83, "PBEsol": 0.94, "LDA": 1.01}, {"member": "-1%", "r²SCAN+rVV10": 1.03, "r²SCAN": 0.98, "PBEsol": 1.1, "LDA": 1.16}, {"member": "0%", "r²SCAN+rVV10": 1.19, "r²SCAN": 1.14, "PBEsol": 1.26, "LDA": 1.33}, {"member": "1%", "r²SCAN+rVV10": 1.37, "r²SCAN": 1.31, "PBEsol": 1.45, "LDA": 1.51}, {"member": "2%", "r²SCAN+rVV10": 1.55, "r²SCAN": 1.49, "PBEsol": 1.64, "LDA": 1.71}, {"member": "3%", "r²SCAN+rVV10": 1.76, "r²SCAN": 1.7, "PBEsol": 1.86, "LDA": 1.93}], "agreement": {"margin": 0.015, "all methods": {"on_each_member's_sign": {"agree": 7, "disagree": 0}, "on_each_pair's_order": {"agree": 21, "disagree": 0}}, "r²SCAN against r²SCAN+rVV10": {"on_each_member's_sign": {"agree": 7, "disagree": 0}, "on_each_pair's_order": {"agree": 21, "disagree": 0}, "mean_difference": -0.0557, "mean_absolute_difference_as_percent_of_the_mean_size": 4.6, "mean_absolute_difference_in_changes_between_members_as_percent_of_their_mean_size": 1.3}, "PBEsol against r²SCAN+rVV10": {"on_each_member's_sign": {"agree": 7, "disagree": 0}, "on_each_pair's_order": {"agree": 21, "disagree": 0}, "mean_difference": 0.0729, "mean_absolute_difference_as_percent_of_the_mean_size": 6.0, "mean_absolute_difference_in_changes_between_members_as_percent_of_their_mean_size": 5.1}, "LDA against r²SCAN+rVV10": {"on_each_member's_sign": {"agree": 7, "disagree": 0}, "on_each_pair's_order": {"agree": 21, "disagree": 0}, "mean_difference": 0.14, "mean_absolute_difference_as_percent_of_the_mean_size": 11.5, "mean_absolute_difference_in_changes_between_members_as_percent_of_their_mean_size": 5.1}}}, {"quantity": "the wurtzite phase's d33 with its plane clamped, in pm/V", "methods_and_checks": ["DFT, for one domain at 0 K, from structures that the learned potential PET-MAD proposed. Each functional has its own relaxations. Against measurements, the constants d of stress-free cells in r²SCAN+rVV10 had errors of −22 to +28% (9 values) in AlN and its alloys."], "members": [{"member": "-3%", "r²SCAN+rVV10": 1.6, "r²SCAN": 1.5, "PBEsol": 1.83, "LDA": 1.86}, {"member": "-2%", "r²SCAN+rVV10": 2.01, "r²SCAN": 1.91, "PBEsol": 2.28, "LDA": 2.3}, {"member": "-1%", "r²SCAN+rVV10": 2.49, "r²SCAN": 2.38, "PBEsol": 2.83, "LDA": 2.83}, {"member": "0%", "r²SCAN+rVV10": 3.07, "r²SCAN": 2.95, "PBEsol": 3.49, "LDA": 3.47}, {"member": "1%", "r²SCAN+rVV10": 3.76, "r²SCAN": 3.62, "PBEsol": 4.29, "LDA": 4.24}, {"member": "2%", "r²SCAN+rVV10": 4.6, "r²SCAN": 4.44, "PBEsol": 5.28, "LDA": 5.2}, {"member": "3%", "r²SCAN+rVV10": 5.65, "r²SCAN": 5.46, "PBEsol": 6.54, "LDA": 6.43}], "agreement": {"margin": 0.05, "all methods": {"on_each_member's_sign": {"agree": 7, "disagree": 0}, "on_each_pair's_order": {"agree": 21, "disagree": 0}}, "r²SCAN against r²SCAN+rVV10": {"on_each_member's_sign": {"agree": 7, "disagree": 0}, "on_each_pair's_order": {"agree": 21, "disagree": 0}, "mean_difference": -0.131, "mean_absolute_difference_as_percent_of_the_mean_size": 4.0, "mean_absolute_difference_in_changes_between_members_as_percent_of_their_mean_size": 2.3}, "PBEsol against r²SCAN+rVV10": {"on_each_member's_sign": {"agree": 7, "disagree": 0}, "on_each_pair's_order": {"agree": 21, "disagree": 0}, "mean_difference": 0.48, "mean_absolute_difference_as_percent_of_the_mean_size": 14.5, "mean_absolute_difference_in_changes_between_members_as_percent_of_their_mean_size": 16.1}, "LDA against r²SCAN+rVV10": {"on_each_member's_sign": {"agree": 7, "disagree": 0}, "on_each_pair's_order": {"agree": 21, "disagree": 0}, "mean_difference": 0.45, "mean_absolute_difference_as_percent_of_the_mean_size": 13.6, "mean_absolute_difference_in_changes_between_members_as_percent_of_their_mean_size": 12.5}}}, {"quantity": "the wurtzite phase's thickness coupling kt², in %", "methods_and_checks": ["DFT, for one domain at 0 K, from structures that the learned potential PET-MAD proposed. Each functional has its own relaxations. Against measurements, the coupling of stress-free cells in r²SCAN+rVV10 had errors of −4 to +94% (7 values) in AlN and its alloys."], "members": [{"member": "-3%", "r²SCAN+rVV10": 1.4, "r²SCAN": 1.3, "PBEsol": 1.6, "LDA": 1.9}, {"member": "-2%", "r²SCAN+rVV10": 2.1, "r²SCAN": 1.9, "PBEsol": 2.4, "LDA": 2.6}, {"member": "-1%", "r²SCAN+rVV10": 3.0, "r²SCAN": 2.7, "PBEsol": 3.3, "LDA": 3.6}, {"member": "0%", "r²SCAN+rVV10": 4.1, "r²SCAN": 3.8, "PBEsol": 4.6, "LDA": 4.9}, {"member": "1%", "r²SCAN+rVV10": 5.6, "r²SCAN": 5.1, "PBEsol": 6.2, "LDA": 6.6}, {"member": "2%", "r²SCAN+rVV10": 7.5, "r²SCAN": 6.9, "PBEsol": 8.3, "LDA": 8.8}, {"member": "3%", "r²SCAN+rVV10": 9.9, "r²SCAN": 9.3, "PBEsol": 11.1, "LDA": 11.6}], "agreement": {"margin": 0.15, "all methods": {"on_each_member's_sign": {"agree": 7, "disagree": 0}, "on_each_pair's_order": {"agree": 21, "disagree": 0}}, "r²SCAN against r²SCAN+rVV10": {"on_each_member's_sign": {"agree": 7, "disagree": 0}, "on_each_pair's_order": {"agree": 21, "disagree": 0}, "mean_difference": -0.371, "mean_absolute_difference_as_percent_of_the_mean_size": 7.7, "mean_absolute_difference_in_changes_between_members_as_percent_of_their_mean_size": 6.4}, "PBEsol against r²SCAN+rVV10": {"on_each_member's_sign": {"agree": 7, "disagree": 0}, "on_each_pair's_order": {"agree": 21, "disagree": 0}, "mean_difference": 0.557, "mean_absolute_difference_as_percent_of_the_mean_size": 11.6, "mean_absolute_difference_in_changes_between_members_as_percent_of_their_mean_size": 11.1}, "LDA against r²SCAN+rVV10": {"on_each_member's_sign": {"agree": 7, "disagree": 0}, "on_each_pair's_order": {"agree": 21, "disagree": 0}, "mean_difference": 0.914, "mean_absolute_difference_as_percent_of_the_mean_size": 19.0, "mean_absolute_difference_in_changes_between_members_as_percent_of_their_mean_size": 14.4}}}, {"quantity": "the wurtzite phase's C33, in GPa", "methods_and_checks": ["DFT, for one domain at 0 K, from structures that the learned potential PET-MAD proposed. Each functional has its own relaxations. Against measurements, the stiffness of stress-free cells in r²SCAN+rVV10 had errors of −16 to +14% (19 values) in AlN and its alloys."], "members": [{"member": "-3%", "r²SCAN+rVV10": 468.0, "r²SCAN": 464.0, "PBEsol": 440.0, "LDA": 465.0}, {"member": "-2%", "r²SCAN+rVV10": 441.0, "r²SCAN": 438.0, "PBEsol": 414.0, "LDA": 437.0}, {"member": "-1%", "r²SCAN+rVV10": 415.0, "r²SCAN": 412.0, "PBEsol": 388.0, "LDA": 410.0}, {"member": "0%", "r²SCAN+rVV10": 389.0, "r²SCAN": 387.0, "PBEsol": 362.0, "LDA": 383.0}, {"member": "1%", "r²SCAN+rVV10": 363.0, "r²SCAN": 362.0, "PBEsol": 337.0, "LDA": 356.0}, {"member": "2%", "r²SCAN+rVV10": 337.0, "r²SCAN": 337.0, "PBEsol": 311.0, "LDA": 328.0}, {"member": "3%", "r²SCAN+rVV10": 311.0, "r²SCAN": 311.0, "PBEsol": 285.0, "LDA": 300.0}], "agreement": {"margin": 1.5, "all methods": {"on_each_member's_sign": {"agree": 7, "disagree": 0}, "on_each_pair's_order": {"agree": 21, "disagree": 0}}, "r²SCAN against r²SCAN+rVV10": {"on_each_member's_sign": {"agree": 7, "disagree": 0}, "on_each_pair's_order": {"agree": 21, "disagree": 0}, "mean_difference": -1.86, "mean_absolute_difference_as_percent_of_the_mean_size": 0.5, "mean_absolute_difference_in_changes_between_members_as_percent_of_their_mean_size": 2.7}, "PBEsol against r²SCAN+rVV10": {"on_each_member's_sign": {"agree": 7, "disagree": 0}, "on_each_pair's_order": {"agree": 21, "disagree": 0}, "mean_difference": -26.7, "mean_absolute_difference_as_percent_of_the_mean_size": 6.9, "mean_absolute_difference_in_changes_between_members_as_percent_of_their_mean_size": 1.2}, "LDA against r²SCAN+rVV10": {"on_each_member's_sign": {"agree": 7, "disagree": 0}, "on_each_pair's_order": {"agree": 21, "disagree": 0}, "mean_difference": -6.43, "mean_absolute_difference_as_percent_of_the_mean_size": 1.7, "mean_absolute_difference_in_changes_between_members_as_percent_of_their_mean_size": 4.9}}}]}